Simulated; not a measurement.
{"film": "amorphous Si₃N₄", "guest": "Ag", "method": "Plane-wave PAW DFT in our DFT code, at Γ, in fixed periodic cells with one added atom of the guest. Many starts were proposed by a learned potential, and r²SCAN found every structure here, with a cutoff of 330 eV, coarse grids and a held total spin. Energies are single points at those structures, with a free spin and the program's search for lower electronic states, in r²SCAN, r²SCAN+rVV10 and PBEsol at 570 eV, and in HSE06 and DD-PBE0 at 510 eV. (The cutoffs are smooth, and the program's warnings quote their upper ends, 10% higher.) Another method may prefer another site, spin or path than r²SCAN's. DD-PBE0 is PBE0 with 1/ε∞ of exact exchange, here 0.24. A full shell with a wide gap was tested for a magnetic state only in r²SCAN. There is no spin–orbit coupling, and no thermal or zero-point term. A cell's highest filled and lowest empty Kohn–Sham levels are given where they lie at the guest, shifted for its images, which can put them outside the gap.", "cells": "The film is modelled by 6 periodic cells, with no surface, which were chosen from 32 for a low energy, a wide gap and few dangling bonds. First learned NEP potentials quenched them from the melt at a median rate of about 20 K/ps and a chosen density, with springs against gas molecules, and the learned PET-MAD-S 1.6 annealed those. r²SCAN, in an earlier build of our DFT code, then aged each by keeping whichever of over 100 local disturbances lowered it, and r²SCAN+rVV10 relaxed it to zero stress. This record uses 4 of them.", "check_against_measurements": "We found no measured energy of solution or charge level to check these against. Ten ions' bonds in silica, two silicate glasses and As₂Se₃ were a mean of 3.7% from those in X-ray absorption, and mostly too long, which missed our mark of 3%. The measured ions have compensating charges nearby, which these lack, and six are in a glass of another composition.", "known_errors": "Cells scatter by a median 0.14 eV, and in 10 trials another seed's first search moved the stablest energy by a mean of 0.15 eV (each about 6% of a typical one), and at worst by 0.65 eV. In cells four times as large, 9 energies at charge +1 moved by a mean of 0.02 eV (about 1%), 16 at +2 by 0.10 eV (2%), and 10 at higher charges by 0.25 eV (5%), and at worst by 0.53 eV. About a tenth of charged sites have a potential that is centred away from the guest, and can be further off. VASP's r²SCAN, at the same structures, differed from 21 energies of solution by a mean of 0.04 eV (1.5%). A search twice as hard found a site over 0.1 eV lower for 16 of 81 charges, and ended that much higher for 3. Real films have rarer and deeper sites, and other defects, than a few small cells do, and their density may differ.", "film_alone": {"atoms_in_a_cell": {"N": 64, "Si": 48}, "density_g_per_cm3": 3.08, "r²SCAN_permittivity_at_Γ_as_a_median_of_three_cells": {"static": 8.44, "optical": 4.11}, "gap_at_Γ_eV": {"r²SCAN": 3.44, "r²SCAN+rVV10": 3.4, "PBEsol": 2.91, "HSE06": 4.31, "DD-PBE0": 4.98}, "flaws_summed_over_these_cells": {"N with 4 bonds": 14, "N with 2 bonds": 8, "Si with 5 bonds": 6}}, "definitions": "An energy of solution is that of moving one atom from its own crystal (fcc Ag, relaxed in each semilocal method on a dense mesh), or from the vacuum, to the lowest site found in a cell. Any electrons go to or from the middle of that method's gap. A real contact sets another Fermi level, and each eV higher adds the charge × 1 eV, so a negative energy needn't mean that the metal dissolves. A charge is the whole cell's, and needn't be the guest's oxidation state. Its images are corrected by Kumagai and Oba's scheme. Charges from −1 to +2 were tried. A learned potential relaxed over 100 starts in a cell, in its voids and its bonds, and at each charge r²SCAN relaxed the lowest few and some others. The guest replaces no atom, so a slow reaction with the film could end lower. A charge has values only if r²SCAN leaves no loose electron, hole or spin in the film in at least half of the cells, though the film's own bonds may take up or give a pair of electrons. A level under 0 or over the gap lies in a band. Two of the film's atoms count as bonded up to 0.33 Å over their covalent radii's sum, unless both are Si, Ge, B or P and they share two or more N, O or C neighbours. A bond is listed as broken or made only if their distance also changes by over 0.5 Å, and a metal's contacts with metals, Si or Ge aren't listed.", "stablest_charge_at_mid-gap": {"r²SCAN": "+1", "r²SCAN+rVV10": "+1", "PBEsol": "+1", "HSE06": "+1", "DD-PBE0": "+1"}, "its_mean_energy_of_solution_eV": {"from_its_crystal": {"r²SCAN": 1.59, "r²SCAN+rVV10": 1.44, "PBEsol": 1.47}, "from_the_free_atom": {"r²SCAN": -1.28, "r²SCAN+rVV10": -1.73, "PBEsol": -1.62, "HSE06": -1.0, "DD-PBE0": -1.02}}, "references'_moments_μB": {"the_free_atom": 1.0}, "mean_charge_levels_over_the_valence_edge_eV": {"r²SCAN": {"+2/+1": -0.37, "+1/−1": 1.9}, "r²SCAN+rVV10": {"+2/+1": -0.37, "+1/−1": 1.88}, "PBEsol": {"+2/+1": -0.52, "+1/−1": 1.63}, "HSE06": {"+2/+1": 0.04, "+1/−1": 2.55}, "DD-PBE0": {"+2/+1": 0.37, "+1/−1": 2.88}}, "methods_agree_on": {"the_stablest_charge": true, "the_sign_from_its_crystal": true, "the_sign_from_the_free_atom": true}, "by_charge": {"−1": {"mean_from_its_crystal_eV": {"r²SCAN": 1.95, "r²SCAN+rVV10": 1.8, "PBEsol": 1.82}, "mean_from_the_free_atom_eV": {"r²SCAN": -0.92, "r²SCAN+rVV10": -1.37, "PBEsol": -1.26, "HSE06": -0.22, "DD-PBE0": -0.24}, "r²SCAN_lowest_sites": {"cell 1": {"from_its_crystal_eV": 1.22, "charge_correction_in_that_eV": 0.17, "film's_bonds_changed": {"broken": {"Si–N": 1}}, "neighbours_Å": "Si 2.39, N 2.42, N 2.53, Si 3.11", "guest's_Bader_charge_e": 0.18, "cell's_moment_μB": 0, "highest_filled_level": {"over_the_film's_valence_edge_eV": 1.28, "share_on_the_guest": 0.31}, "atoms_within_3.6_Å_of_the_guest_xyz": "Si -2.13 1.08 0.16; N 2.01 -1.24 0.55; N 1.43 1.82 -1.02; N 0.38 2.37 1.53; Si 1.11 -1.62 2.07; N -0.37 -2.38 1.63; N 0.69 -0.14 2.85; N -1.86 -2.19 -0.99; N -1.75 2.25 -1.08; Si -0.69 -3.04 0.05; N -0.58 0.79 -2.98; Si 1.02 1.36 -2.67; Si 1.39 1.42 2.61; Si 1.10 3.11 0.13; Si 2.27 -2.40 -0.75; N 0.78 -3.37 -0.77; N -3.54 0.02 -0.42"}, "cell 2": {"from_its_crystal_eV": 3.09, "charge_correction_in_that_eV": 0.13, "film's_bonds_changed": {"broken": {"Si–N": 4}, "made": {"Si–N": 2}}, "neighbours_Å": "N 2.05, N 2.06, N 2.65, N 2.71", "guest's_Bader_charge_e": 0.48, "cell's_moment_μB": 0, "atoms_within_3.6_Å_of_the_guest_xyz": "N -0.92 0.20 1.82; N 0.67 -0.34 -1.92; Si 0.77 1.53 -2.01; N -2.28 -1.35 0.17; N 2.70 -0.24 -0.05; Si -0.63 -1.56 -2.29; Si 0.43 0.04 2.87; Si -0.91 1.97 2.01; N 1.43 -1.20 2.32; Si -2.41 -0.61 1.67; Si 2.33 -0.94 -1.66; N 0.77 1.73 2.51; N -1.43 2.76 0.64; N -2.11 -0.59 -2.32; N -0.74 2.34 -2.09; N 1.93 2.43 -0.91; Si -1.53 -2.88 0.26; Si 2.79 -1.23 1.28; N -0.70 -3.07 -1.25; N -0.61 -3.07 1.71"}, "cell 3": {"from_its_crystal_eV": 2.25, "charge_correction_in_that_eV": 0.18, "film's_bonds_changed": {"broken": {"Si–N": 1}, "made": {"Si–Si": 1}}, "neighbours_Å": "N 2.18, N 2.24", "guest's_Bader_charge_e": 0.54, "cell's_moment_μB": 0, "atoms_within_3.6_Å_of_the_guest_xyz": "N 1.16 -1.15 1.45; N -0.93 -0.04 -2.04; Si -0.17 -1.38 2.39; N -1.12 0.06 2.53; N -2.62 -0.99 -0.06; Si 0.26 1.04 -2.71; N 1.56 1.67 -1.90; Si -0.50 -1.73 -2.42; N 1.13 -1.97 -2.02; N 2.84 1.46 0.24; Si -2.09 -2.49 -0.12; N -0.97 -2.84 1.46; Si -0.18 1.55 2.98; Si 1.85 2.71 0.94; N 1.46 1.95 2.45; Si 3.05 1.02 -1.40; N 0.43 3.51 0.29; Si -2.16 1.16 -2.60"}, "cell 4": {"from_its_crystal_eV": 1.24, "charge_correction_in_that_eV": 0.02, "film's_bonds_changed": {"broken": {"Si–N": 1}}, "neighbours_Å": "N 2.17, N 2.20, N 2.45, N 2.56", "guest's_Bader_charge_e": 0.5, "cell's_moment_μB": 0, "atoms_within_3.6_Å_of_the_guest_xyz": "N -1.96 0.02 -0.93; N 1.57 1.04 1.15; N 0.33 -2.29 0.80; N 1.76 0.91 -1.63; Si 2.17 1.75 -0.18; Si 1.01 0.91 2.68; Si -2.86 0.90 0.35; N 1.30 -1.82 -2.14; N 0.51 -0.67 3.01; Si -2.09 -1.63 -1.70; Si 1.06 -2.89 -0.73; Si -1.88 1.27 -2.22; N -2.45 0.51 2.01; Si -1.34 -2.63 1.44; Si 1.27 -2.01 2.28; Si 2.47 -0.52 -2.14; N -2.18 2.46 0.72; N -0.47 2.09 -2.67; N -1.08 -3.04 -1.48"}}}, "+1": {"mean_from_its_crystal_eV": {"r²SCAN": 1.59, "r²SCAN+rVV10": 1.44, "PBEsol": 1.47}, "mean_from_the_free_atom_eV": {"r²SCAN": -1.28, "r²SCAN+rVV10": -1.73, "PBEsol": -1.62, "HSE06": -1.0, "DD-PBE0": -1.02}, "r²SCAN_lowest_sites": {"cell 1": {"from_its_crystal_eV": 1.95, "charge_correction_in_that_eV": 0.17, "film's_bonds_changed": "none", "neighbours_Å": "N 2.50, N 2.57, N 2.65, N 2.67", "guest's_Bader_charge_e": 0.6, "cell's_moment_μB": 0, "atoms_within_3.6_Å_of_the_guest_xyz": "N 1.54 1.89 -0.52; N -1.62 -1.95 -0.42; N 2.14 -1.14 1.09; N -0.40 0.90 -2.48; N -1.42 2.32 -0.56; Si 1.20 1.49 -2.21; Si -0.52 -2.95 0.60; N -0.25 -2.23 2.14; N 0.45 2.39 1.98; Si -2.62 1.75 0.45; Si 1.24 -1.50 2.59; Si 2.42 -2.28 -0.21; N -3.39 0.17 0.14; N 0.77 -0.02 3.31; N 0.96 -3.28 -0.21; N 1.01 -1.28 -3.05; Si -3.05 -1.54 0.53; Si 1.23 3.18 0.64; Si -1.73 2.01 -2.28; N 2.67 0.55 -2.28"}, "cell 2": {"from_its_crystal_eV": 1.76, "charge_correction_in_that_eV": 0.04, "film's_bonds_changed": {"broken": {"Si–N": 4}, "made": {"Si–N": 4}}, "neighbours_Å": "N 2.10, N 2.18, N 2.27, N 2.66", "guest's_Bader_charge_e": 0.51, "cell's_moment_μB": 0, "highest_filled_level": {"over_the_film's_valence_edge_eV": -0.15, "share_on_the_guest": 0.32}, "atoms_within_3.6_Å_of_the_guest_xyz": "N -0.71 -1.18 1.60; N -0.77 0.81 -1.87; N 2.26 -0.05 0.27; N 0.62 2.38 1.01; Si 2.18 1.60 0.94; Si 0.65 1.60 -2.30; N -1.76 -1.97 -1.12; Si -1.87 -0.59 -2.19; Si -0.54 2.15 2.30; Si -2.04 -0.54 2.45; Si -0.78 -2.88 1.26; N 0.42 -3.24 0.04; N -1.90 1.15 2.39; Si -0.36 -2.97 -1.46; Si 3.13 -0.02 -1.25; N 2.19 0.82 -2.43; Si -2.23 1.98 -1.65; N -2.62 2.20 0.00; Si 2.81 -1.34 1.52; N 1.78 -1.06 2.85; Si 0.08 -1.55 3.20; N 0.59 3.16 -1.61"}, "cell 3": {"from_its_crystal_eV": 1.38, "charge_correction_in_that_eV": 0.17, "film's_bonds_changed": "none", "neighbours_Å": "N 2.18, N 2.29, N 2.67", "guest's_Bader_charge_e": 0.55, "cell's_moment_μB": 0, "highest_filled_level": {"over_the_film's_valence_edge_eV": -0.64, "share_on_the_guest": 0.17}, "atoms_within_3.6_Å_of_the_guest_xyz": "N 1.21 -1.12 1.42; N -0.90 -0.07 -2.10; N -2.50 -0.95 -0.07; Si -0.10 -1.35 2.38; N -1.05 0.10 2.57; Si 0.29 1.11 -2.58; N 1.21 -1.91 -2.01; N 1.63 1.75 -1.87; Si -0.39 -1.74 -2.47; Si -2.00 -2.47 -0.13; N -0.90 -2.82 1.44; N 2.95 1.49 0.25; Si -0.12 1.59 3.05; Si 1.94 2.73 0.96; N 1.52 1.98 2.49; Si 3.14 1.07 -1.39; N -1.29 -2.92 -1.65"}, "cell 4": {"from_its_crystal_eV": 1.29, "charge_correction_in_that_eV": 0.17, "film's_bonds_changed": "none", "neighbours_Å": "N 2.16, N 2.19, N 2.48, N 2.58", "guest's_Bader_charge_e": 0.5, "cell's_moment_μB": 0, "highest_filled_level": {"over_the_film's_valence_edge_eV": -0.3, "share_on_the_guest": 0.32}, "atoms_within_3.6_Å_of_the_guest_xyz": "N -1.92 0.01 -0.98; N 1.58 1.02 1.11; N 0.30 -2.33 0.80; N 1.80 0.84 -1.65; Si 2.22 1.70 -0.21; Si 1.01 0.86 2.64; Si -2.85 0.81 0.34; N 0.49 -0.71 2.95; N 1.29 -1.86 -2.16; Si -2.04 -1.67 -1.71; Si 0.92 -2.92 -0.75; Si -1.79 1.29 -2.26; N -2.48 0.43 2.02; Si 1.26 -2.06 2.24; Si -1.36 -2.69 1.43; Si 2.50 -0.61 -2.15; N -2.24 2.39 0.73; N -0.36 2.17 -2.72; N -1.04 -3.07 -1.38; Si 1.34 2.34 -2.36"}}}, "+2": {"mean_from_its_crystal_eV": {"r²SCAN": 3.68, "r²SCAN+rVV10": 3.52, "PBEsol": 3.45}, "mean_from_the_free_atom_eV": {"r²SCAN": 0.81, "r²SCAN+rVV10": 0.34, "PBEsol": 0.36, "HSE06": 1.11, "DD-PBE0": 1.1}, "r²SCAN_lowest_sites": {"cell 1": {"from_its_crystal_eV": 4.12, "charge_correction_in_that_eV": 0.67, "film's_bonds_changed": "none", "neighbours_Å": "N 2.50, N 2.58, N 2.66, N 2.68, N 2.74", "guest's_Bader_charge_e": 0.61, "cell's_moment_μB": 1.0, "atoms_within_3.6_Å_of_the_guest_xyz": "N 1.58 1.85 -0.56; N -1.59 -1.98 -0.47; N -0.35 0.84 -2.50; N 2.16 -1.19 1.06; N -1.40 2.28 -0.60; Si 1.24 1.46 -2.24; Si -0.51 -2.98 0.56; N 0.48 2.34 1.94; N -0.22 -2.27 2.09; Si -2.59 1.72 0.41; Si 1.26 -1.54 2.56; Si 2.39 -2.33 -0.22; N -3.37 0.15 0.10; N 0.80 -0.06 3.29; Si 1.25 3.14 0.60; Si -3.02 -1.56 0.48; N 0.97 -3.33 -0.26; Si -1.69 1.96 -2.33; N 1.11 -1.38 -3.04"}, "cell 2": {"from_its_crystal_eV": 3.54, "charge_correction_in_that_eV": 0.35, "film's_bonds_changed": {"broken": {"Si–N": 3}, "made": {"Si–N": 3}}, "neighbours_Å": "N 2.03, N 2.06, N 2.30, N 2.58", "guest's_Bader_charge_e": 0.74, "cell's_moment_μB": 1.0, "guest's_Hirshfeld_moment_μB": 0.33, "highest_filled_level": {"over_the_film's_valence_edge_eV": -0.68, "share_on_the_guest": 0.23}, "lowest_empty_level": {"over_the_film's_valence_edge_eV": -0.08, "share_on_the_guest": 0.33}, "atoms_within_3.6_Å_of_the_guest_xyz": "N -0.61 -0.92 1.70; N -0.27 0.53 -1.97; N 2.27 0.18 0.32; N -1.69 -1.66 -1.04; Si -1.73 -0.25 -2.13; N 0.66 2.59 1.03; Si 0.73 1.77 -2.29; N 0.48 -2.99 0.11; Si -0.28 -2.68 -1.41; Si 2.22 1.84 0.99; Si -0.69 -2.65 1.36; Si -1.98 -0.27 2.54; N -1.83 1.41 2.43; Si -0.47 2.41 2.37; Si 3.19 0.22 -1.21; Si 2.86 -1.13 1.59; N 2.36 1.16 -2.36; Si 0.17 -1.30 3.30; N 1.86 -0.83 2.94"}, "cell 3": {"from_its_crystal_eV": 3.8, "charge_correction_in_that_eV": 0.74, "film's_bonds_changed": "none", "neighbours_Å": "N 2.33, N 2.33, N 2.55, N 2.57", "guest's_Bader_charge_e": 0.61, "cell's_moment_μB": 1.0, "guest's_Hirshfeld_moment_μB": 0.06, "lowest_empty_level": {"over_the_film's_valence_edge_eV": -0.73, "share_on_the_guest": 0.06}, "atoms_within_3.6_Å_of_the_guest_xyz": "N 1.43 -1.27 1.32; N -0.71 -0.22 -2.21; N -2.30 -1.09 -0.17; N -0.85 -0.04 2.42; Si 0.04 -1.53 2.29; Si 0.48 0.96 -2.70; N 1.81 1.59 -1.98; Si -1.82 -2.62 -0.28; Si -0.21 -1.88 -2.59; N 1.39 -2.06 -2.11; Si 0.07 1.46 2.95; N -0.67 -2.96 1.30; N 3.12 1.33 0.13; N 1.71 1.82 2.37; Si -3.43 0.08 -0.34; Si 2.13 2.58 0.84; N 0.74 3.40 0.13; N -3.16 1.08 1.09; Si -2.00 0.70 -2.91"}, "cell 4": {"from_its_crystal_eV": 3.27, "charge_correction_in_that_eV": 0.68, "film's_bonds_changed": {"broken": {"Si–N": 1}, "made": {"Si–N": 1}}, "neighbours_Å": "N 2.08, N 2.26, N 2.35, N 2.55, N 2.69", "guest's_Bader_charge_e": 0.75, "cell's_moment_μB": 1.0, "guest's_Hirshfeld_moment_μB": 0.29, "lowest_empty_level": {"over_the_film's_valence_edge_eV": -0.53, "share_on_the_guest": 0.3}, "atoms_within_3.6_Å_of_the_guest_xyz": "N 0.09 -1.14 1.74; N 0.21 1.21 -1.89; N 1.87 1.42 0.21; N 1.16 -2.21 -0.54; N -1.38 1.78 1.48; Si 0.47 -2.61 0.98; Si 1.05 2.50 -0.90; Si 1.25 0.10 -2.85; Si 0.97 -0.55 3.08; Si -2.70 1.88 0.38; Si 0.42 -2.72 -2.04; N -2.16 2.41 -1.12; Si 2.26 1.85 1.80; Si -1.28 1.94 -2.53; Si -1.68 0.92 2.98; N 2.84 0.09 -2.13; Si 3.17 1.35 -1.03"}}}}, "charges_with_no_value": {"0": "In r²SCAN much of the spin lies in the film, away from the guest, in most or all of the cells."}, "doubts": ["Some of these results are doubtful; see the notes after them."], "notes_on_the_results": {"doubts": ["At charge −1 in cell 1, the guest binds to or undoes a flaw of the cell's own (N with 4 bonds), which may hold some of the charge, and may be rarer in a real film.", "At charge −1 in cell 2, the guest binds to or undoes a flaw of the cell's own (N with 4 bonds), which may hold some of the charge, and may be rarer in a real film.", "At charge −1 in cell 3, the guest binds to or undoes a flaw of the cell's own (N with 2 bonds, N with 4 bonds), which may hold some of the charge, and may be rarer in a real film.", "At charge −1 in cell 4, the guest binds to or undoes a flaw of the cell's own (N with 2 bonds, N with 4 bonds, Si with 5 bonds), which may hold some of the charge, and may be rarer in a real film.", "At charge +1 in cell 2, the guest binds to or undoes a flaw of the cell's own (N with 2 bonds, N with 4 bonds), which may hold some of the charge, and may be rarer in a real film.", "At charge +1 in cell 3, the guest binds to or undoes a flaw of the cell's own (N with 2 bonds), which may hold some of the charge, and may be rarer in a real film.", "At charge +1 in cell 4, the guest binds to or undoes a flaw of the cell's own (N with 2 bonds), which may hold some of the charge, and may be rarer in a real film.", "At charge +2 in cell 1, in r²SCAN, r²SCAN+rVV10, PBEsol, HSE06 and DD-PBE0, a hole lies in the film, or in a new bond between its anions.", "At charge +2 in cell 2, the guest binds to or undoes a flaw of the cell's own (N with 2 bonds, N with 4 bonds), which may hold some of the charge, and may be rarer in a real film.", "At charge +2 in cell 3, the guest binds to or undoes a flaw of the cell's own (N with 2 bonds), which may hold some of the charge, and may be rarer in a real film.", "At charge +2 in cell 4, the guest binds to or undoes a flaw of the cell's own (N with 2 bonds), which may hold some of the charge, and may be rarer in a real film."]}, "run_times": ["the guest's starting places, by geometry alone, 4 runs: 17 to 30 s each on 4 vCPUs (Intel Xeon).", "relaxations with a learned potential, and not DFT, 32 runs (113 atoms): 6 to 37 s each on one shared H100.", "relaxations at each charge, in r²SCAN at the searches' cutoff, in our DFT code, 4 runs (113 atoms): 53 to 68 s each on one H100.", "single points in r²SCAN, then r²SCAN+rVV10, then PBEsol, with the search for lower states, in our DFT code, 16 runs (112 to 113 atoms): 47 to 200 s each on 8 vCPUs (AMD EPYC, AMD EPYC 9755, Intel Xeon).", "single points in HSE06, then DD-PBE0, with the search for lower states, in our DFT code, 4 runs (112 atoms): 13 to 22 s each on one H200.", "single points in HSE06, then DD-PBE0, with the search for lower states, in our DFT code, 12 runs (113 atoms): 13 to 28 s each on one H100.", "relaxations of the film with the guest taken out, in r²SCAN at the searches' cutoff, in our DFT code, 4 runs (112 atoms): 113 to 156 s each on 4 vCPUs (AMD EPYC 9755).", "relaxations at each charge, in r²SCAN at the searches' cutoff, in our DFT code (113 atoms): 194 s on 4 vCPUs (AMD EPYC 9755).", "single points in r²SCAN, with the search for lower states, in our DFT code, 2 runs (112 atoms): 34 to 96 s each on 8 vCPUs (AMD EPYC 9755).", "the free atom in r²SCAN, in our DFT code (1 atoms): 19 s on 8 vCPUs (AMD EPYC).", "the free atom in r²SCAN+rVV10, in our DFT code (1 atoms): 20 s on 8 vCPUs (AMD EPYC).", "the free atom in PBEsol, in our DFT code (1 atoms): 10 s on 8 vCPUs (AMD EPYC).", "the free atom in HSE06, in our DFT code (1 atoms): 25 s on 8 vCPUs (AMD EPYC).", "the free atom in DD-PBE0, in our DFT code (1 atoms): 34 s on 8 vCPUs (Intel Xeon).", "the guest's own crystal, relaxed in r²SCAN, in our DFT code (1 atoms): 9 s on 8 vCPUs (AMD EPYC).", "the guest's own crystal, relaxed in r²SCAN+rVV10, in our DFT code (1 atoms): 10 s on 8 vCPUs (AMD EPYC).", "the guest's own crystal, relaxed in PBEsol, in our DFT code (1 atoms): 7 s on 8 vCPUs (AMD EPYC)."]}